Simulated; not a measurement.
{"fragment": "CH3CCH", "formula": "C3H4", "face": "Ni₂Al₃(10-11)", "about": "Part of a network of reactions for the thermal atomic layer deposition of Ni2Al3 on itself. The slab was cut from the crystal at rev-vdW-DF2's lattice (a = 4.023, c = 4.895 Å), and is 8.5 Å thick, with its lowest 56% of atoms held and Al outermost. In rev-vdW-DF2 it had the lowest surface energy of 27 endings of 9 low-index faces that aren't polar, each in its smallest cell, at chemical potentials midway between those of the film's equilibria with its two neighbouring solids. In rev-vdW-DF2's tests of this slab with Cl, CO and an adatom, a finer k-mesh than the energies' moved an energy of adsorption by up to 0.01 eV (0.9%), a wider cell (where the site was the same) by 0.01 eV (0.9%), and more held layers by 0.04 eV (2.9%), where the percentages are of those energies' mean size.", "method": "Plane-wave PAW DFT. rev-vdW-DF2 made the structures and vibrations, from starts that learned potentials proposed, and r²SCAN+rVV10, optB88-vdW and RPBE are single points on those structures. optB88-vdW is close kin to rev-vdW-DF2, so their agreement shows little, and RPBE has no dispersion, so it binds large fragments too weakly. A star marks what is adsorbed. Each fragment is alone in its cell on a clean face, where a film that grows is crowded and rough. Energies are electronic, with no zero-point energy unless they say so. The slab is Al60Ni30, with its lowest 50 atoms held, in a cell of 1.21 nm² by 25 Å, with a dipole correction. Its k-mesh is 2×2 shifted for structures and 3×3 for energies, which are extrapolated from a Gaussian smearing of 0.2 eV. Each energy had a search for lower electronic states. rev-vdW-DF2's also tested for a magnet, and the other methods have spin only where it found one. Free molecules and solids were relaxed in rev-vdW-DF2 too, in cells and meshes of their own, and each method has one cutoff for them and the slab. Atoms count as bonded within 1.22 times the sum of their covalent radii plus 0.1 Å, and hollows of different stacking aren't told apart. Wavenumbers are with the slab held still, so by the reduced mass the stretch of a bond to one of its atoms is too low, by up to about half where that atom is much the lighter.", "search": "The learned potential PET-MAD relaxed 112 starts, which were made by docking it at random sites. It then tried 64 changes to the lowest. Another learned potential relaxed 144 more starts. DFT relaxed 2 of the proposed structures.", "known_errors": ["Against 9 binding energies of H, O and small molecules on Ru, Rh and Ir, derived from measurements, the mean absolute error was 0.33 eV (29% of the mean size) in rev-vdW-DF2, 0.49 (43%) in r²SCAN+rVV10, 0.33 (29%) in optB88-vdW and 0.29 (25%) in RPBE. In rev-vdW-DF2, all of them were too strong. RPBE's error is mostly that of NH₃ and two alkanes, which it binds too weakly or not at all. In rev-vdW-DF2, 7 differences between them of over 0.2 eV (0.61 on average) were 25% off, and 100% had the right sign. So rev-vdW-DF2 missed our pass mark (0.2 eV and 25%, with differences under 50% off and 85% right in sign). Trends between faces are barely tested. No measured case had a halogen, a precursor or a large ligand, or was on Mo or a compound.", "A random 75 early fragments were searched again, about three times as hard and from another seed. In rev-vdW-DF2 that found a state over 0.1 eV lower (3% of a mean formation energy) in 6 of them, by at most 0.8 eV. The larger ones among them had had about 50 to 65 starts on PET-MAD, where later ones have 112."], "adsorption_energy_eV": {"reaction": "CH3CCH(g) → CH3CCH*", "rev-vdW-DF2": -2.66, "r²SCAN+rVV10": -2.8, "optB88-vdW": -2.72, "RPBE": -1.87, "range": "0.93 eV, 37% of their mean size (0.14 eV without RPBE)", "signs": "agree"}, "formation_energy_eV": {"reaction": "3 CH4(g) → CH3CCH* + 4 H2(g)", "rev-vdW-DF2": 2.17, "r²SCAN+rVV10": 2.51, "optB88-vdW": 2.05, "RPBE": 3.1, "range": "1.05 eV, 43% of their mean size (0.46 eV without RPBE)", "signs": "agree"}, "desorption": {"about": "Whole, by detailed balance with an ideal gas, assuming that every collision sticks with no barrier, on 15 sites a nm². It may react sooner. The adsorbate's atoms vibrate harmonically on a rigid slab, with imaginary modes and those under 50 cm⁻¹ raised to that, which understates the entropy of what is loosely bound.", "°C": [200, 300, 400], "rev-vdW-DF2_zero_point_change_on_adsorbing_eV": 0.03, "free_energy_of_adsorption_at_10_Pa_eV": {"rev-vdW-DF2": [-1.35, -1.07, -0.8], "r²SCAN+rVV10": [-1.49, -1.21, -0.94], "optB88-vdW": [-1.4, -1.13, -0.86], "RPBE": [-0.56, -0.28, -0.01]}, "log10_rate_constant_per_s": {"rev-vdW-DF2": [-10.2, -5.4, -2.0], "r²SCAN+rVV10": [-11.7, -6.6, -3.0], "optB88-vdW": [-10.8, -5.9, -2.4], "RPBE": [-1.8, 1.6, 3.9], "range": [9.9, 8.2, 6.9], "range_without_RPBE": [1.5, 1.2, 1.0]}}, "in_rev-vdW-DF2": {"bonded": "C to 2 Al (×2)", "bonds_to_the_slab_Å": {"C1–Al(s)": [2.01, 2.04], "C3–Al(s)": [2.02, 2.06]}, "own_bonds_Å": {"C1–H2": 1.11, "C1–C3": 1.49, "C3–C4": 1.52, "C4–H5": 1.11, "C4–H6": 1.11, "C4–H7": 1.1}, "bader_charge_e": -2.45, "bader_charges_e": {"C1": -1.27, "H2": 0.01, "C3": -1.17, "C4": 0.03, "H5": -0.01, "H6": -0.01, "H7": -0.03}, "work_function_eV": {"clean": 3.87, "with_it": 3.94}, "largest_move_of_a_slab_atom_Å": 0.31, "wavenumbers_cm-1": "120 165 252 257 347 376 481 559 636 851 987 994 1083 1140 1344 1414 1434 2878 2900 2920 2955", "poses_and_their_eV_above_it_on_the_structures_mesh": [["C to 2 Al (×2)", 0.0], ["C to 2 Al (×2)", 0.25]], "structure_Å": "C1 0.00 0.00 1.37; H2 -0.20 0.50 2.34; C3 0.38 -1.44 1.45; C4 0.59 -2.01 2.85; H5 -0.32 -1.89 3.46; H6 1.40 -1.48 3.37; H7 0.85 -3.08 2.84; Al(s) -1.52 0.38 0.07; Al(s) 1.17 1.05 0.12; Al(s) 1.89 -1.78 0.09; Al(s) -0.77 -2.42 0.11"}, "run_times": ["a search for a fragment's poses with the learned potential PET-MAD (97 atoms): 620 s on 16 vCPUs (Intel Xeon).", "relaxations with a learned potential, and not DFT (97 atoms): 6 s on one shared H100.", "rev-vdW-DF2 relaxation of a slab, 3 runs (90 to 97 atoms): 31 to 226 s each on 16 vCPUs (AMD EPYC, Intel Xeon).", "rev-vdW-DF2 single point on a slab, with a search for lower electronic states, 3 runs (90 to 97 atoms): 43 to 650 s each on 16 vCPUs (Intel Xeon).", "r²SCAN+rVV10 single point on a slab, with a search for lower electronic states, 2 runs (90 to 97 atoms): 135 to 170 s each on 16 vCPUs (AMD EPYC).", "optB88-vdW single point on a slab, with a search for lower electronic states, 2 runs (90 to 97 atoms): 32 to 63 s each on 16 vCPUs (AMD EPYC).", "RPBE single point on a slab, with a search for lower electronic states, 2 runs (90 to 97 atoms): 42 to 80 s each on 16 vCPUs (AMD EPYC, Intel Xeon).", "rev-vdW-DF2 force constants of an adsorbate by finite differences in the DFT code, 2 runs (97 atoms): 614 to 806 s each on 16 vCPUs (Intel Xeon)."]}